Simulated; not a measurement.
{"formula": "K5Na3Br8", "space_group": "R-3m", "property": "Bader charges", "method": {"name": "r²SCAN+rVV10, with Bader's analysis of the density", "program": "our DFT code", "known_error": "In our tests on over 100 crystals, our DFT code's and VASP's mean charges of an element differed by 0.01 e in the median, and by about 0.3 e at most, in perchlorates, where our DFT code's match a calculation with all the electrons."}, "notes": ["A Bader charge is not an oxidation state: in a salt it's usually smaller, and in an alloy it also counts how the atoms share the space.", "Our own script averages the atoms' charges, and gives any maximum of the density on a bond between two like atoms of a non-metal or metalloid to those atoms.", "The remaining notes are on the crystal's structure and ground state.", "The gap of a halide in r²SCAN+rVV10 is typically 25 to 35% too narrow, by our tests."], "structure": {"cell": {"a": 8.903, "c": 21.964}, "sites": [["K", "3a", 0, 0, 0], ["K", "3b", 0, 0, 0.5], ["K", "9d", 0.5, 0, 0.5], ["Na", "9e", 0.5, 0, 0], ["Br", "6c", 0, 0, 0.2583], ["Br", "18h", 0.1605, 0.8395, 0.5895]], "relaxed_in": "r²SCAN+rVV10", "starting_structure": "a calculated one from the Alexandria database"}, "values": {"mean_charges_e": {"K": 0.83, "Na": 0.88, "Br": -0.85}, "mean_basin_volumes_Å3": {"K": 21.2, "Na": 10.2, "Br": 45.7}}, "ground_state": {"method": "r²SCAN+rVV10", "program": "our DFT code", "energy_above_hull_meV_per_atom": 18, "magnetic_order": "none"}, "run_times": {"this_property": ["Our DFT code, r²SCAN+rVV10 single point with Bader charges (16 atoms, 108 k-points): 8 s on 16 vCPUs (Intel Xeon)."]}}